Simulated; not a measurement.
{"formula": "Bi2Ga4O9", "space_group": "Pbam", "property": "formation and cohesive energy", "units": {"formation energy": "eV per atom", "cohesive energy": "eV per atom"}, "notes": ["The measured volume is a single paper's, mostly at room temperature, and other papers' can differ from it by 1 or 2%.", "These energies are for 0 K, without zero-point motion, and without spin–orbit coupling unless their method names it.", "The starting structure is a measured one from the Crystallography Open Database, with 30 atoms in the primitive cell.", "A method without structure_from relaxed the crystal itself. Its time sums all of its runs on this crystal, with any search of magnetic orders. A method with structure_from starts from that ground state, whose runs its time leaves out, and so does one with relaxed_again_from, which then relaxes the crystal by its own method. Runs on elements and free atoms, which many crystals share, are mostly left out too. Machines differ, so like runs' times can differ severalfold. K-points are counted before symmetry."], "calculated": {"the local density approximation": [{"method": "LDA", "program": "our DFT code", "notes": ["Its PAW files were made for PBE, and in tests two programs' LDA formation energies typically differed by 0.01 eV per atom, and by 0.02 in oxides."], "values": {"formation energy": -1.951}, "volume_above_measured_percent": -3.0, "vCPU_hours": 0.12, "longest_run": "Our DFT code, LDA relaxation (30 atoms, 24 k-points, 6 steps): 17 s on 4 vCPUs (AMD EPYC)"}], "GGAs": [{"method": "BLYP", "program": "our DFT code", "values": {"formation energy": -1.639}, "volume_above_measured_percent": 9.5, "vCPU_hours": 0.14, "longest_run": "Our DFT code, BLYP relaxation (30 atoms, 24 k-points, 8 steps): 24 s on 4 vCPUs (AMD EPYC)"}, {"method": "PBE", "program": "our DFT code", "values": {"formation energy": -1.628}, "volume_above_measured_percent": 5.4, "vCPU_hours": 0.13, "longest_run": "Our DFT code, PBE relaxation (30 atoms, 24 k-points, 7 steps): 20 s on 4 vCPUs (AMD EPYC)"}, {"method": "PBEsol", "program": "our DFT code", "values": {"formation energy": -1.715}, "volume_above_measured_percent": 0.5, "vCPU_hours": 0.13, "longest_run": "Our DFT code, PBEsol single point (30 atoms, 120 k-points): 19 s on 4 vCPUs (AMD EPYC)"}, {"method": "revPBE", "program": "our DFT code", "values": {"formation energy": -1.49}, "volume_above_measured_percent": 8.3, "vCPU_hours": 0.14, "longest_run": "Our DFT code, revPBE relaxation (30 atoms, 24 k-points, 8 steps): 24 s on 4 vCPUs (AMD EPYC)"}, {"method": "RPBE", "program": "our DFT code", "values": {"formation energy": -1.482}, "volume_above_measured_percent": 9.3, "vCPU_hours": 0.14, "longest_run": "Our DFT code, RPBE relaxation (30 atoms, 24 k-points, 8 steps): 22 s on 4 vCPUs (AMD EPYC)"}], "GGAs with dispersion forces": [{"method": "BEEF-vdW", "program": "VASP 6.6.1", "values": {"formation energy": -1.635}, "volume_above_measured_percent": 6.7}, {"method": "optB86b-vdW", "program": "VASP 6.6.1", "values": {"formation energy": -1.774}, "volume_above_measured_percent": 2.1}, {"method": "optB88-vdW", "program": "VASP 6.6.1", "values": {"formation energy": -1.815}, "volume_above_measured_percent": 3.3}, {"method": "PBE+D3", "program": "our DFT code", "values": {"formation energy": -1.693}, "volume_above_measured_percent": 2.4, "vCPU_hours": 0.16, "longest_run": "Our DFT code, PBE+D3 single point (30 atoms, 120 k-points): 20 s on 4 vCPUs (AMD EPYC)"}, {"method": "rev-vdW-DF2", "program": "VASP 6.6.1", "values": {"formation energy": -1.757}, "volume_above_measured_percent": 2.6}, {"method": "revPBE+D3", "program": "our DFT code", "values": {"formation energy": -1.62}, "volume_above_measured_percent": 2.3, "vCPU_hours": 0.18, "longest_run": "Our DFT code, revPBE+D3 single point (30 atoms, 120 k-points): 19 s on 4 vCPUs (AMD EPYC)"}, {"method": "rVV10", "program": "VASP 6.6.1", "values": {"formation energy": -1.763}, "volume_above_measured_percent": 5.4}, {"method": "vdW-DF-cx", "program": "VASP 6.6.1", "values": {"formation energy": -1.733}, "volume_above_measured_percent": 1.0}, {"method": "vdW-DF2", "program": "VASP 6.6.1", "values": {"formation energy": -1.762}, "volume_above_measured_percent": 10.8}, {"method": "vdW-DF3-opt2", "program": "VASP 6.6.1", "values": {"formation energy": -1.789}, "volume_above_measured_percent": 2.1}], "meta-GGAs": [{"method": "LAK", "program": "VASP 6.6.1", "values": {"formation energy": -1.884}, "volume_above_measured_percent": 4.0}, {"method": "MS2", "program": "VASP 6.6.1", "values": {"formation energy": -1.674}, "volume_above_measured_percent": 0.7}, {"method": "revTPSS", "program": "VASP 6.6.1", "notes": ["In our tests this functional took one or more elements, which it isn't run on, to energies that seem too low by over 0.1 eV per atom. A compound could do the same."], "values": {"formation energy": -1.678}, "volume_above_measured_percent": 2.0}, {"method": "r²SCAN", "program": "our DFT code", "values": {"formation energy": -1.841, "cohesive energy": 4.61}, "volume_above_measured_percent": 0.6, "vCPU_hours": 0.23, "longest_run": "Our DFT code, r²SCAN single point with band energies (30 atoms, 24 k-points, bands at 29 k-points): 1.8 min on 4 vCPUs (AMD EPYC 7571)"}, {"method": "r²SCAN", "program": "VASP 6.6.1", "values": {"formation energy": -1.825, "cohesive energy": 4.57}, "volume_above_measured_percent": 1.1}, {"method": "r²SCAN+D3", "program": "our DFT code", "values": {"formation energy": -1.875}, "volume_above_measured_percent": -0.6, "vCPU_hours": 0.24, "longest_run": "Our DFT code, r²SCAN+D3 single point with band energies (30 atoms, 24 k-points, bands at 56 k-points): 22 s on 16 vCPUs (Intel Xeon)"}, {"method": "r²SCAN+D4", "program": "our DFT code", "values": {"formation energy": -1.888}, "volume_above_measured_percent": -0.6, "vCPU_hours": 0.24, "longest_run": "Our DFT code, r²SCAN+D4 single point with band energies (30 atoms, 24 k-points, bands at 56 k-points): 26 s on 16 vCPUs (Intel Xeon)"}, {"method": "r²SCAN+rVV10", "program": "our DFT code", "values": {"formation energy": -1.897, "cohesive energy": 4.75}, "volume_above_measured_percent": -0.8, "vCPU_hours": 0.32, "longest_run": "Our DFT code, r²SCAN+rVV10 single point with band energies (30 atoms, 24 k-points, bands at 56 k-points): 24 s on 16 vCPUs (Intel Xeon)"}, {"method": "SCAN", "program": "VASP 6.6.1", "values": {"formation energy": -1.755}, "volume_above_measured_percent": 0.4}, {"method": "r²SCAN+rVV10, corrected for spin–orbit coupling", "program": "our DFT code", "structure_from": "r²SCAN+rVV10", "spin_orbit_shift_from": {"formation energy": "r²SCAN+rVV10+SOC in our DFT code"}, "values": {"formation energy": -1.84}, "vCPU_hours": 0.13, "longest_run": "Our DFT code, r²SCAN+rVV10+SOC single point with band energies (30 atoms, 16 k-points, bands at 15 k-points): 30 s on 16 vCPUs (AMD EPYC)"}, {"method": "r²SCAN, corrected for spin–orbit coupling", "program": "our DFT code", "structure_from": "r²SCAN", "spin_orbit_shift_from": {"formation energy": "r²SCAN+SOC in our DFT code"}, "values": {"formation energy": -1.783}, "vCPU_hours": 0.058, "longest_run": "Our DFT code, r²SCAN+SOC single point with band energies (30 atoms, 16 k-points, bands at 15 k-points): 52 s on 4 vCPUs (Intel Xeon 6975P-C)"}], "hybrid functionals": [{"method": "B3LYP", "program": "our DFT code", "values": {"formation energy": -1.754}, "volume_above_measured_percent": 4.8, "vCPU_hours": 1.6, "longest_run": "Our DFT code, B3LYP relaxation (30 atoms, 12 k-points, 7 steps): 4.3 min on 16 vCPUs (Intel Xeon)"}, {"method": "HSE06", "program": "our DFT code", "values": {"formation energy": -1.7}, "volume_above_measured_percent": 1.3, "vCPU_hours": 0.95, "longest_run": "Our DFT code, r²SCAN single point (30 atoms, 120 k-points): 59 s on 16 vCPUs (Intel Xeon)"}, {"method": "HSE06+D3", "program": "our DFT code", "values": {"formation energy": -1.756}, "volume_above_measured_percent": -1.8, "vCPU_hours": 0.87, "longest_run": "Our DFT code, HSE06+D3 relaxation (30 atoms, 12 k-points, 5 steps): 76 s on 16 vCPUs (Intel Xeon)"}, {"method": "HSEsol", "program": "our DFT code", "values": {"formation energy": -1.777}, "volume_above_measured_percent": -1.9, "vCPU_hours": 1.8, "longest_run": "Our DFT code, HSEsol relaxation (30 atoms, 12 k-points, 5 steps): 3.8 min on 16 vCPUs (AMD EPYC)"}, {"method": "PBE0", "program": "our DFT code", "values": {"formation energy": -1.716}, "volume_above_measured_percent": 1.1, "vCPU_hours": 0.95, "longest_run": "Our DFT code, PBE0 single point with band energies (30 atoms, 16 k-points, bands at 2 k-points): 92 s on 16 vCPUs (Intel Xeon)"}, {"method": "r²SCAN0", "program": "our DFT code", "values": {"formation energy": -1.856}, "volume_above_measured_percent": -1.3, "vCPU_hours": 0.9, "longest_run": "Our DFT code, r²SCAN0 relaxation (30 atoms, 12 k-points, 6 steps): 75 s on 16 vCPUs (Intel Xeon)"}, {"method": "r²SCANh", "program": "our DFT code", "values": {"formation energy": -1.847}, "volume_above_measured_percent": -0.1, "vCPU_hours": 0.95, "longest_run": "Our DFT code, r²SCANh single point with band energies (30 atoms, 16 k-points, bands at 2 k-points): 85 s on 16 vCPUs (AMD EPYC)"}, {"method": "HSE06, corrected for spin–orbit coupling", "program": "our DFT code", "structure_from": "HSE06", "spin_orbit_shift_from": {"formation energy": "r²SCAN+SOC in our DFT code"}, "values": {"formation energy": -1.642}, "vCPU_hours": 1.7, "longest_run": "Our DFT code, HSE06+SOC single point with band energies (30 atoms, 12 k-points, bands at 2 k-points): 3.0 min on 32 vCPUs (Intel Xeon)"}]}, "without_a_value": [{"methods": ["AM05 in VASP"], "why": "It ran, and gave no value of this that we count. Its report says: Elemental O couldn't be calculated in AM05, so there is no formation energy."}, {"methods": ["OFR2 in VASP"], "why": "Our set-up doesn't run it."}]}